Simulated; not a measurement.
{"material": "amorphous Si₉₅H₅ at 2.219 g/cm³", "family": "covalent amorphous films", "design": {"base": "Si", "second": "H", "second_percent": 5, "third": null, "third_percent": 0, "fourth": null, "fourth_percent": 0, "packing": 96}, "nominal_atomic_percent": {"H": 5.0, "Si": 95.0}, "method": "One cell of this glass, which learned potentials quenched from the melt and DFT then relaxed. One cell's values scatter about the glass's. Springs hindered gas molecules from forming while it was hot, and where there is Si they also hinder any O from bonding to C or H. The density is an input. So fast a quench leaves far more dangling bonds than a real film has, and the composition may really crystallise or unmix. VASP then calculated the cells in r²SCAN+rVV10 at one k-point, without spin. A cell counts as relaxed if no force is over 0.15 eV/Å. A learned potential proposes how the ions follow a strain or a field, and directions in which it slides are pinned. That can leave one cell's modulus a fifth too high. The moduli are Voigt's averages, an upper bound. Neighbours are counted within 0.4 Å of the sum of their covalent radii but not across four-membered rings, and their means are over the atoms other than hydrogen. The mean bond length averages each kind of bond's median, and leaves out bonds to hydrogen. The formation energy is from the elements' crystals and molecules, whose runs had their own cutoff and k-meshes, with no correction. The electrons' responses are plain r²SCAN's. The spectrum is of independent electrons on a finer mesh, with the empty bands raised by HSE06's shift. The index is at 633 nm, from ε∞ in a finite field, with that spectrum's dispersion. A defect's absorption can pull a cell's index below √ε∞.", "check_against_measurements": {"summary": "Against measurements on deposited films, at their measured densities, this method's mean error, and its root-mean-square error in a change, were: Young's modulus 15% high and 31% (9 cases, and 4 with no value); index 31% high and 76% (10 cases, and 7 with no value); dielectric constant κ 4% low and 23% (13 cases, and 1 with no value). Over amorphous materials of all sorts, they were 1% high and 2% for 50 bond lengths, and 1% high and 13% for 53 coordination numbers. The index did no better than predicting no change. No formation energy or thermal conductivity was compared.", "properties": {"Young's modulus": {"bar": "missed, with an error in a change of 31%, against a bar of 22% and 143% for predicting no change", "least_change_taken_as_resolved": "37%"}, "dielectric constant κ": {"bar": "missed, with an error in a change of 23%, against a bar of 15% and 40% for predicting no change", "least_change_taken_as_resolved": "27%"}, "mean bond length": {"bar": "missed, with an error in a change of 2.7% among films, against a bar of 2% and 22% for predicting no change", "least_change_taken_as_resolved": "4%"}, "mean coordination number": {"bar": "missed, with an error in a change of 13% (15% among films), against a bar of 10% and 69% for predicting no change", "least_change_taken_as_resolved": "17%"}}, "failed": {"refractive index": "an error in a change of 76%, against a bar of 3.5% and 18% for predicting no change"}}, "atoms_in_the_cell": {"H": 6, "Si": 99}, "density_g_per_cm3": 2.219, "youngs_modulus_gpa": 108.977, "mean_coordination": 4.0, "mean_bond_length_angstrom": 2.37, "formation_energy_ev_per_atom": 0.266, "pressure_gpa": -1.147, "bulk_modulus_gpa": 66.794, "shear_modulus_gpa": 44.369, "failures": [], "structure_from_the_learned_potential": {"cubic_cell_side_angstrom": 12.776, "positions_angstrom": {"H": [[2.055, 9.3, 10.631], [8.421, 8.687, 7.401], [7.065, 9.815, 3.088], [2.145, 6.83, 11.826], [12.74, 5.568, 7.324], [6.472, 3.443, 9.329]], "Si": [[6.416, 8.183, 10.654], [8.506, 11.761, 9.09], [6.465, 5.639, 7.237], [10.282, 5.235, 6.883], [2.999, 9.519, 1.679], [11.649, 4.134, 12.172], [9.926, 8.741, 11.247], [11.991, 5.705, 10.54], [2.749, 1.647, 0.033], [12.25, 10.833, 2.712], [9.545, 3.045, 9.924], [7.428, 6.542, 1.908], [11.708, 1.895, 1.817], [0.309, 8.018, 5.703], [3.873, 3.308, 7.676], [6.089, 4.892, 9.51], [6.487, 11.181, 7.943], [3.089, 3.033, 3.329], [8.58, 7.038, 10.339], [3.13, 0.061, 1.746], [9.672, 8.543, 4.199], [9.868, 3.505, 0.715], [1.587, 7.679, 1.934], [11.27, 0.641, 12.564], [0.514, 4.651, 0.899], [3.554, 1.029, 7.58], [0.682, 0.707, 4.758], [7.77, 0.687, 5.154], [11.256, 3.489, 3.592], [5.372, 12.045, 1.792], [1.657, 0.904, 8.926], [2.964, 5.144, 6.568], [3.967, 9.426, 3.842], [9.396, 5.257, 2.148], [7.631, 11.807, 11.21], [12.178, 7.725, 1.087], [0.346, 2.833, 9.099], [7.157, 0.793, 1.325], [8.238, 5.45, 5.621], [11.814, 5.677, 2.504], [10.879, 7.368, 6.018], [9.039, 1.262, 8.483], [1.397, 4.765, 9.908], [5.401, 3.438, 3.938], [2.207, 6.134, 0.375], [12.397, 10.095, 4.925], [12.731, 12.361, 8.073], [4.336, 5.306, 0.688], [0.158, 2.999, 5.179], [2.161, 0.117, 11.088], [0.862, 6.533, 3.893], [1.328, 2.638, 1.602], [4.809, 10.377, 0.247], [0.927, 11.533, 6.116], [6.964, 9.782, 12.248], [5.919, 10.646, 3.579], [1.872, 4.517, 4.648], [4.606, 6.87, 6.47], [1.38, 11.18, 1.293], [8.233, 3.279, 11.827], [7.383, 5.4, 11.427], [8.883, 3.813, 3.919], [12.28, 10.98, 9.901], [4.133, 11.452, 10.999], [6.314, 2.04, 12.281], [7.294, 2.102, 3.342], [9.148, 9.977, 0.394], [7.197, 1.802, 7.132], [2.822, 0.823, 3.914], [9.074, 12.397, 0.185], [10.928, 0.959, 7.162], [5.817, 3.567, 6.387], [10.007, 12.755, 5.193], [12.078, 7.83, 11.476], [10.147, 10.424, 5.511], [3.098, 10.512, 5.863], [3.829, 4.141, 9.965], [4.339, 3.286, 12.195], [6.291, 11.746, 5.586], [11.723, 3.198, 7.118], [9.877, 9.046, 7.36], [5.018, 9.789, 9.303], [11.561, 2.274, 10.825], [3.664, 8.866, 7.533], [0.736, 9.039, 9.973], [5.663, 0.55, 8.456], [0.242, 11.886, 12.025], [7.604, 7.376, 4.119], [5.179, 7.394, 4.262], [10.638, 9.202, 2.078], [1.429, 8.164, 7.865], [6.019, 6.779, 12.667], [11.576, 0.182, 3.429], [10.172, 10.138, 9.402], [5.473, 5.488, 2.779], [4.105, 12.618, 5.628], [9.993, 5.392, 9.196], [1.296, 5.887, 7.934], [5.796, 0.352, 10.775]]}}, "structure_relaxed_by_dft": {"cubic_cell_side_angstrom": 12.776, "positions_angstrom": {"H": [[2.08, 9.281, 10.605], [8.408, 8.715, 7.41], [7.064, 9.792, 3.089], [2.153, 6.824, 11.791], [12.734, 5.563, 7.314], [6.493, 3.437, 9.307]], "Si": [[6.421, 8.187, 10.674], [8.511, 11.765, 9.081], [6.489, 5.711, 7.266], [10.27, 5.238, 6.904], [3.009, 9.501, 1.662], [11.621, 4.117, 12.182], [9.91, 8.762, 11.27], [11.983, 5.72, 10.582], [2.746, 1.624, 0.029], [12.237, 10.836, 2.697], [9.53, 3.031, 9.946], [7.418, 6.531, 1.924], [11.71, 1.918, 1.795], [0.3, 8.026, 5.69], [3.872, 3.297, 7.659], [6.082, 4.886, 9.499], [6.492, 11.186, 7.939], [3.102, 3.031, 3.333], [8.578, 7.037, 10.352], [3.136, 0.053, 1.75], [9.659, 8.547, 4.238], [9.85, 3.441, 0.742], [1.593, 7.68, 1.922], [11.301, 0.641, 12.577], [0.538, 4.623, 0.869], [3.569, 1.019, 7.577], [0.682, 0.693, 4.758], [7.763, 0.691, 5.152], [11.236, 3.471, 3.589], [5.378, 12.043, 1.81], [1.671, 0.918, 8.925], [2.959, 5.138, 6.565], [3.949, 9.42, 3.839], [9.409, 5.254, 2.136], [7.655, 11.826, 11.208], [12.18, 7.764, 1.081], [0.351, 2.836, 9.114], [7.151, 0.791, 1.323], [8.23, 5.442, 5.631], [11.818, 5.695, 2.439], [10.884, 7.37, 6.045], [9.02, 1.275, 8.48], [1.389, 4.779, 9.908], [5.405, 3.439, 3.943], [2.205, 6.136, 0.346], [12.398, 10.11, 4.914], [12.733, 12.379, 8.063], [4.323, 5.296, 0.692], [0.169, 2.981, 5.182], [2.169, 0.101, 11.073], [0.842, 6.523, 3.878], [1.334, 2.619, 1.614], [4.825, 10.377, 0.254], [0.943, 11.528, 6.12], [6.984, 9.806, 12.254], [5.922, 10.625, 3.589], [1.87, 4.516, 4.635], [4.594, 6.863, 6.477], [1.382, 11.173, 1.29], [8.211, 3.271, 11.844], [7.369, 5.386, 11.423], [8.864, 3.816, 3.908], [12.282, 10.997, 9.886], [4.137, 11.444, 10.998], [6.29, 2.035, 12.278], [7.294, 2.098, 3.331], [9.144, 9.99, 0.432], [7.195, 1.829, 7.12], [2.83, 0.818, 3.916], [9.089, 12.413, 0.198], [10.921, 0.978, 7.17], [5.831, 3.616, 6.389], [10.001, 12.769, 5.206], [12.069, 7.869, 11.475], [10.155, 10.442, 5.526], [3.109, 10.504, 5.866], [3.816, 4.115, 9.952], [4.322, 3.276, 12.195], [6.297, 11.74, 5.585], [11.739, 3.216, 7.127], [9.875, 9.056, 7.373], [5.031, 9.787, 9.296], [11.563, 2.263, 10.821], [3.681, 8.858, 7.53], [0.745, 9.053, 9.955], [5.684, 0.56, 8.449], [0.256, 11.866, 12.012], [7.599, 7.366, 4.135], [5.153, 7.384, 4.256], [10.617, 9.185, 2.111], [1.432, 8.176, 7.836], [6.018, 6.769, 12.667], [11.575, 0.186, 3.434], [10.178, 10.143, 9.418], [5.453, 5.471, 2.772], [4.106, 12.607, 5.624], [9.992, 5.384, 9.218], [1.289, 5.895, 7.92], [5.799, 0.35, 10.762]]}}, "run_times": ["melt and quenches on learned NEPs in LAMMPS, and an anneal on PET-MAD-S 1.6, 6 runs (101 to 106 atoms): 5,113 to 5,543 s each on 4 vCPUs (AMD EPYC).", "r²SCAN+rVV10 relaxation in VASP, 6 runs (101 to 106 atoms): 235 to 484 s each on 16 vCPUs (AMD EPYC).", "r²SCAN response to a field in VASP, 3 runs (101 to 106 atoms): 1,505 to 1,622 s each on 16 vCPUs (AMD EPYC).", "r²SCAN+rVV10 force constants in VASP, 3 runs (101 to 106 atoms): 418 to 585 s each on 16 vCPUs (AMD EPYC).", "r²SCAN+rVV10 elastic constants in VASP, 6 runs (101 to 106 atoms): 515 to 1,047 s each on 16 vCPUs (AMD EPYC).", "HSE06 levels in VASP, 4 runs (101 to 106 atoms): 76 to 263 s each on 16 vCPUs (AMD EPYC, Intel Xeon).", "r²SCAN optical spectrum in VASP, 4 runs (101 to 106 atoms): 217 to 575 s each on 16 vCPUs (AMD EPYC, Intel Xeon).", "r²SCAN response to a field in VASP, with no result: 60 s on 16 vCPUs (AMD EPYC)."]}